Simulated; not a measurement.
{"material": "amorphous BeO on GaN", "family": "amorphous insulators on GaN and silicon carbide", "design": {"channel": "GaN", "host": "Be", "guest": null, "share": 0.4, "nitrogen": 0}, "what": "one periodic stack of amorphous BeO and GaN(0001), with two interfaces", "formula": "Be80Ga120H18N120O89", "method": "Quenched from the melt with the learned potential PET-MAD, and partly relaxed in r²SCAN with the channel's inner planes held. The barriers use this stack's line-up, HSE06 edges for the channel, and dielectric-dependent PBE0 edges for the vibrating glass. The channel is two mirrored halves, whose backs are capped with hydrogen and face each other across a gap.", "check_against_measurements": {"summary": "Barriers for holes were compared with 18 photoemission values from three groups, mostly of simple oxides on GaN. A change of insulator within one group's values was 0.63 eV off, against 1.03 eV for predicting no change, but among the metal oxides alone it was hardly better than predicting no change. Barriers for electrons failed the same check (1.6 eV off, no better than no change), and oxynitrides, the interface's own dipole and the other properties are unchecked.", "properties": {"barrier for holes": {"bar": "missed, with an error in a change of 0.63 eV, where 0.5 was allowed and predicting no change gives 1.03", "least_change_taken_as_resolved": "0.65 eV"}}, "failed": {"barrier for electrons": "an error in a change of 1.63 eV, against a bar of 0.50 and 1.60 for predicting no change"}}, "known_limit": "Against 12 measured cases on GaN and SiC, ten of this method's conduction edges were within about 0.8 eV, as often high as low. MgO's was about 3 eV too low, and that of an oxide of Al and Ti 1.5 eV too high. So a change in the barrier for electrons between insulators was no better than predicting none.", "caveats": ["By our own rule, a cell is partly crystallised if its cations' strongest Bragg peak is over half a perfect crystal's. Glassy ones have 0.15 to 0.4 of it, and some lie between.", "The hybrid's gaps of these glasses can miss those of real films by about 2 eV either way. Silica's is 9.9 eV against a measured 8.9 (Afanas'ev and Stesmans, 2000), and MgO's barriers on GaN are 2.3 eV for holes and 0.1 for electrons, against a measured 1.2 and 2.8 (Supardan and colleagues, 2019)."], "quench_ps": 15.0, "partly_crystallised": false, "strongest_bragg_peak_of_the_cations": 0.205, "barriers_ev": {"electrons": 3.305, "holes": 1.876}, "r2scan_gap_at_one_k_point_ev": 2.396, "largest_force_left_ev_angstrom": 0.095, "structure_from_learned_potential": {"lattice_angstrom": [[9.567, 5.524, 0.0], [-9.567, 5.524, 0.0], [0.0, 0.0, 44.126]], "sites_fractional": [["Ga", 0.9923, 0.4972, 0.6398], ["Ga", 0.1667, 0.8265, 0.6381], ["Ga", 0.9985, 0.9977, 0.6291], ["Ga", 0.1677, 0.3363, 0.6366], ["Ga", 0.3334, 0.6612, 0.6341], ["Ga", 0.3378, 0.1683, 0.6315], ["Ga", 0.5017, 0.5, 0.637], ["Ga", 0.6642, 0.8277, 0.6348], ["Ga", 0.4931, 0.99, 0.6344], ["Ga", 0.6634, 0.3308, 0.6362], ["Ga", 0.8284, 0.663, 0.6365], ["Ga", 0.831, 0.1627, 0.6368], ["N", 0.1648, 0.6609, 0.6215], ["N", 0.3291, 0.9952, 0.6202], ["N", 0.1647, 0.1673, 0.6213], ["N", 0.3337, 0.4947, 0.6209], ["N", 0.4998, 0.828, 0.6199], ["N", 0.5025, 0.3365, 0.6199], ["N", 0.6649, 0.6642, 0.62], ["N", 0.8318, 0.9971, 0.6206], ["N", 0.6632, 0.1614, 0.6224], ["N", 0.8311, 0.4981, 0.6223], ["N", 0.0011, 0.8306, 0.6224], ["N", 0.9981, 0.3313, 0.6226], ["Ga", 0.166, 0.6654, 0.5775], ["Ga", 0.3324, 0.9982, 0.5765], ["Ga", 0.1673, 0.1686, 0.5762], ["Ga", 0.3341, 0.4994, 0.577], ["Ga", 0.4998, 0.8323, 0.5764], ["Ga", 0.5018, 0.3356, 0.5764], ["Ga", 0.6661, 0.6659, 0.5768], ["Ga", 0.8315, 0.9997, 0.5761], ["Ga", 0.6662, 0.1662, 0.5776], ["Ga", 0.8338, 0.4998, 0.5778], ["Ga", 0.0004, 0.8309, 0.5769], ["Ga", 1.0, 0.334, 0.578], ["N", 0.0, 0.5, 0.5625], ["N", 0.1667, 0.8333, 0.5625], ["N", 0.0, 0.0, 0.5625], ["N", 0.1667, 0.3333, 0.5625], ["N", 0.3333, 0.6667, 0.5625], ["N", 0.3333, 0.1667, 0.5625], ["N", 0.5, 0.5, 0.5625], ["N", 0.6667, 0.8333, 0.5625], ["N", 0.5, 0.0, 0.5625], ["N", 0.6667, 0.3333, 0.5625], ["N", 0.8333, 0.6667, 0.5625], ["N", 0.8333, 0.1667, 0.5625], ["Ga", 0.0, 0.5, 0.5181], ["Ga", 0.1667, 0.8333, 0.5181], ["Ga", 0.0, 0.0, 0.5181], ["Ga", 0.1667, 0.3333, 0.5181], ["Ga", 0.3333, 0.6667, 0.5181], ["Ga", 0.3333, 0.1667, 0.5181], ["Ga", 0.5, 0.5, 0.5181], ["Ga", 0.6667, 0.8333, 0.5181], ["Ga", 0.5, 0.0, 0.5181], ["Ga", 0.6667, 0.3333, 0.5181], ["Ga", 0.8333, 0.6667, 0.5181], ["Ga", 0.8333, 0.1667, 0.5181], ["N", 0.1667, 0.6667, 0.5036], ["N", 0.3333, 1.0, 0.5036], ["N", 0.1667, 0.1667, 0.5036], ["N", 0.3333, 0.5, 0.5036], ["N", 0.5, 0.8333, 0.5036], ["N", 0.5, 0.3333, 0.5036], ["N", 0.6667, 0.6667, 0.5036], ["N", 0.8333, 1.0, 0.5036], ["N", 0.6667, 0.1667, 0.5036], ["N", 0.8333, 0.5, 0.5036], ["N", 0.0, 0.8333, 0.5036], ["N", 1.0, 0.3333, 0.5036], ["Ga", 0.1667, 0.6667, 0.4593], ["Ga", 0.3333, 1.0, 0.4593], ["Ga", 0.1667, 0.1667, 0.4593], ["Ga", 0.3333, 0.5, 0.4593], ["Ga", 0.5, 0.8333, 0.4593], ["Ga", 0.5, 0.3333, 0.4593], ["Ga", 0.6667, 0.6667, 0.4593], ["Ga", 0.8333, 1.0, 0.4593], ["Ga", 0.6667, 0.1667, 0.4593], ["Ga", 0.8333, 0.5, 0.4593], ["Ga", 0.0, 0.8333, 0.4593], ["Ga", 1.0, 0.3333, 0.4593], ["N", 0.0, 0.5, 0.4448], ["N", 0.1667, 0.8333, 0.4448], ["N", 0.0, 0.0, 0.4448], ["N", 0.1667, 0.3333, 0.4448], ["N", 0.3333, 0.6667, 0.4448], ["N", 0.3333, 0.1667, 0.4448], ["N", 0.5, 0.5, 0.4448], ["N", 0.6667, 0.8333, 0.4448], ["N", 0.5, 0.0, 0.4448], ["N", 0.6667, 0.3333, 0.4448], ["N", 0.8333, 0.6667, 0.4448], ["N", 0.8333, 0.1667, 0.4448], ["Ga", 0.0, 0.5, 0.4004], ["Ga", 0.1667, 0.8333, 0.4004], ["Ga", 0.0, 0.0, 0.4004], ["Ga", 0.1667, 0.3333, 0.4004], ["Ga", 0.3333, 0.6667, 0.4004], ["Ga", 0.3333, 0.1667, 0.4004], ["Ga", 0.5, 0.5, 0.4004], ["Ga", 0.6667, 0.8333, 0.4004], ["Ga", 0.5, 0.0, 0.4004], ["Ga", 0.6667, 0.3333, 0.4004], ["Ga", 0.8333, 0.6667, 0.4004], ["Ga", 0.8333, 0.1667, 0.4004], ["N", 0.1667, 0.6667, 0.3859], ["N", 0.3333, 1.0, 0.3859], ["N", 0.1667, 0.1667, 0.3859], ["N", 0.3333, 0.5, 0.3859], ["N", 0.5, 0.8333, 0.3859], ["N", 0.5, 0.3333, 0.3859], ["N", 0.6667, 0.6667, 0.3859], ["N", 0.8333, 1.0, 0.3859], ["N", 0.6667, 0.1667, 0.3859], ["N", 0.8333, 0.5, 0.3859], ["N", 0.0, 0.8333, 0.3859], ["N", 1.0, 0.3333, 0.3859], ["H", 0.3333, 1.0, 0.3628], ["H", 0.1667, 0.1667, 0.3628], ["H", 0.3333, 0.5, 0.3628], ["H", 0.5, 0.8333, 0.3628], ["H", 0.6667, 0.6667, 0.3628], ["H", 0.6667, 0.1667, 0.3628], ["H", 0.8333, 0.5, 0.3628], ["H", 0.0, 0.8333, 0.3628], ["H", 1.0, 0.3333, 0.3628], ["Ga", 0.9884, 0.498, 0.9996], ["Ga", 0.1646, 0.8336, 0.0004], ["Ga", 0.0003, 0.9981, 0.0039], ["Ga", 0.1608, 0.3243, 0.0008], ["Ga", 0.3186, 0.6551, 0.9981], ["Ga", 0.3348, 0.1603, 0.9992], ["Ga", 0.4988, 0.4905, 0.9972], ["Ga", 0.6679, 0.8411, 0.9996], ["Ga", 0.4927, 0.9891, 0.0011], ["Ga", 0.6619, 0.3282, 0.001], ["Ga", 0.8345, 0.6696, 0.0016], ["Ga", 0.8288, 0.1651, 0.0011], ["N", 0.1583, 0.6624, 0.0135], ["N", 0.3302, 0.9955, 0.0159], ["N", 0.1714, 0.1658, 0.0152], ["N", 0.3314, 0.494, 0.0121], ["N", 0.49, 0.8191, 0.0144], ["N", 0.497, 0.3288, 0.015], ["N", 0.6623, 0.6666, 0.0119], ["N", 0.8356, 0.0036, 0.0162], ["N", 0.6601, 0.1593, 0.0147], ["N", 0.8258, 0.4972, 0.0154], ["N", 0.0001, 0.8314, 0.017], ["N", 0.9981, 0.3354, 0.0142], ["Ga", 0.166, 0.6666, 0.0584], ["Ga", 0.3329, 0.9998, 0.0592], ["Ga", 0.1685, 0.167, 0.0592], ["Ga", 0.3341, 0.4998, 0.0577], ["Ga", 0.4985, 0.8309, 0.0585], ["Ga", 0.4994, 0.3328, 0.0587], ["Ga", 0.6655, 0.6666, 0.0577], ["Ga", 0.8334, 0.0004, 0.0597], ["Ga", 0.6655, 0.1655, 0.059], ["Ga", 0.8326, 0.4997, 0.0592], ["Ga", 0.0006, 0.8329, 0.06], ["Ga", 1.0, 0.334, 0.0587], ["N", 0.0, 0.5, 0.0734], ["N", 0.1667, 0.8333, 0.0734], ["N", 0.0, 0.0, 0.0734], ["N", 0.1667, 0.3333, 0.0734], ["N", 0.3333, 0.6667, 0.0734], ["N", 0.3333, 0.1667, 0.0734], ["N", 0.5, 0.5, 0.0734], ["N", 0.6667, 0.8333, 0.0734], ["N", 0.5, 0.0, 0.0734], ["N", 0.6667, 0.3333, 0.0734], ["N", 0.8333, 0.6667, 0.0734], ["N", 0.8333, 0.1667, 0.0734], ["Ga", 0.0, 0.5, 0.1177], ["Ga", 0.1667, 0.8333, 0.1177], ["Ga", 0.0, 0.0, 0.1177], ["Ga", 0.1667, 0.3333, 0.1177], ["Ga", 0.3333, 0.6667, 0.1177], ["Ga", 0.3333, 0.1667, 0.1177], ["Ga", 0.5, 0.5, 0.1177], ["Ga", 0.6667, 0.8333, 0.1177], ["Ga", 0.5, 0.0, 0.1177], ["Ga", 0.6667, 0.3333, 0.1177], ["Ga", 0.8333, 0.6667, 0.1177], ["Ga", 0.8333, 0.1667, 0.1177], ["N", 0.1667, 0.6667, 0.1322], ["N", 0.3333, 1.0, 0.1322], ["N", 0.1667, 0.1667, 0.1322], ["N", 0.3333, 0.5, 0.1322], ["N", 0.5, 0.8333, 0.1322], ["N", 0.5, 0.3333, 0.1322], ["N", 0.6667, 0.6667, 0.1322], ["N", 0.8333, 1.0, 0.1322], ["N", 0.6667, 0.1667, 0.1322], ["N", 0.8333, 0.5, 0.1322], ["N", 0.0, 0.8333, 0.1322], ["N", 1.0, 0.3333, 0.1322], ["Ga", 0.1667, 0.6667, 0.1766], ["Ga", 0.3333, 1.0, 0.1766], ["Ga", 0.1667, 0.1667, 0.1766], ["Ga", 0.3333, 0.5, 0.1766], ["Ga", 0.5, 0.8333, 0.1766], ["Ga", 0.5, 0.3333, 0.1766], ["Ga", 0.6667, 0.6667, 0.1766], ["Ga", 0.8333, 1.0, 0.1766], ["Ga", 0.6667, 0.1667, 0.1766], ["Ga", 0.8333, 0.5, 0.1766], ["Ga", 0.0, 0.8333, 0.1766], ["Ga", 1.0, 0.3333, 0.1766], ["N", 0.0, 0.5, 0.1911], ["N", 0.1667, 0.8333, 0.1911], ["N", 0.0, 0.0, 0.1911], ["N", 0.1667, 0.3333, 0.1911], ["N", 0.3333, 0.6667, 0.1911], ["N", 0.3333, 0.1667, 0.1911], ["N", 0.5, 0.5, 0.1911], ["N", 0.6667, 0.8333, 0.1911], ["N", 0.5, 0.0, 0.1911], ["N", 0.6667, 0.3333, 0.1911], ["N", 0.8333, 0.6667, 0.1911], ["N", 0.8333, 0.1667, 0.1911], ["Ga", 0.0, 0.5, 0.2354], ["Ga", 0.1667, 0.8333, 0.2354], ["Ga", 0.0, 0.0, 0.2354], ["Ga", 0.1667, 0.3333, 0.2354], ["Ga", 0.3333, 0.6667, 0.2354], ["Ga", 0.3333, 0.1667, 0.2354], ["Ga", 0.5, 0.5, 0.2354], ["Ga", 0.6667, 0.8333, 0.2354], ["Ga", 0.5, 0.0, 0.2354], ["Ga", 0.6667, 0.3333, 0.2354], ["Ga", 0.8333, 0.6667, 0.2354], ["Ga", 0.8333, 0.1667, 0.2354], ["N", 0.1667, 0.6667, 0.2499], ["N", 0.3333, 1.0, 0.2499], ["N", 0.1667, 0.1667, 0.2499], ["N", 0.3333, 0.5, 0.2499], ["N", 0.5, 0.8333, 0.2499], ["N", 0.5, 0.3333, 0.2499], ["N", 0.6667, 0.6667, 0.2499], ["N", 0.8333, 1.0, 0.2499], ["N", 0.6667, 0.1667, 0.2499], ["N", 0.8333, 0.5, 0.2499], ["N", 0.0, 0.8333, 0.2499], ["N", 1.0, 0.3333, 0.2499], ["H", 0.3333, 1.0, 0.2731], ["H", 0.1667, 0.1667, 0.2731], ["H", 0.3333, 0.5, 0.2731], ["H", 0.5, 0.8333, 0.2731], ["H", 0.6667, 0.6667, 0.2731], ["H", 0.6667, 0.1667, 0.2731], ["H", 0.8333, 0.5, 0.2731], ["H", 0.0, 0.8333, 0.2731], ["H", 1.0, 0.3333, 0.2731], ["Be", 0.4665, 0.4437, 0.8023], ["Be", 0.6733, 0.5496, 0.8855], ["O", 0.8036, 0.629, 0.8191], ["Be", 0.0933, 0.2099, 0.866], ["Be", 0.3335, 0.7086, 0.8619], ["Be", 0.0686, 0.4047, 0.7432], ["Be", 0.5697, 0.2695, 0.7846], ["Be", 0.3502, 0.9531, 0.6981], ["O", 0.1725, 0.9591, 0.759], ["Be", 0.4834, 0.2536, 0.6913], ["Be", 0.8054, 0.4391, 0.8863], ["Be", 0.9368, 0.622, 0.8099], ["Be", 0.9059, 0.7259, 0.8946], ["O", 0.2962, 0.3458, 0.812], ["O", 0.0219, 0.8527, 0.9145], ["O", 0.5134, 0.4883, 0.8379], ["Be", 0.0788, 0.1215, 0.9425], ["O", 0.0491, 0.6677, 0.6741], ["Be", 0.5277, 0.2616, 0.8748], ["O", 0.6338, 0.3207, 0.6772], ["O", 0.7843, 0.0933, 0.7677], ["O", 0.9256, 0.1022, 0.9247], ["Be", 0.6033, 0.1013, 0.7169], ["Be", 0.585, 0.7301, 0.7949], ["Be", 0.9505, 0.3491, 0.8933], ["O", 0.4185, 0.5491, 0.7297], ["Be", 0.4028, 0.9681, 0.8775], ["O", 0.1805, 0.6682, 0.8525], ["Be", 0.8001, 0.3287, 0.9453], ["Be", 0.5657, 0.6477, 0.746], ["O", 0.0281, 0.0444, 0.8738], ["O", 0.0335, 0.1676, 0.8293], ["Be", 0.887, 0.0615, 0.8885], ["Be", 0.8735, 0.2482, 0.6993], ["O", 0.9803, 0.8145, 0.7158], ["Be", 0.3655, 0.6445, 0.9313], ["Be", 0.9427, 0.118, 0.7527], ["Be", 0.5222, 0.3001, 0.9447], ["Be", 0.6508, 0.1223, 0.8428], ["Be", 0.8776, 0.7332, 0.8481], ["O", 0.7377, 0.937, 0.8769], ["O", 0.1725, 0.3593, 0.6794], ["Be", 0.5095, 0.6217, 0.8438], ["O", 0.8484, 0.5259, 0.7143], ["O", 0.3141, 0.9721, 0.9102], ["O", 0.8161, 0.1158, 0.6777], ["Be", 0.0191, 0.0199, 0.837], ["O", 0.9036, 0.8084, 0.7704], ["Be", 0.8659, 0.5784, 0.9427], ["Be", 0.2152, 0.5102, 0.6928], ["Be", 0.0724, 0.7958, 0.692], ["Be", 0.085, 0.425, 0.7914], ["O", 0.2006, 0.9318, 0.68], ["O", 0.3813, 0.1455, 0.9586], ["Be", 0.2899, 0.0765, 0.8364], ["Be", 0.8449, 0.3469, 0.8004], ["O", 0.6486, 0.8075, 0.7642], ["O", 0.9117, 0.391, 0.6787], ["O", 0.329, 0.4935, 0.9196], ["Be", 0.3492, 0.5193, 0.761], ["Be", 0.1499, 0.2031, 0.8043], ["Be", 0.1475, 0.7919, 0.8424], ["O", 0.4448, 0.8513, 0.874], ["O", 0.772, 0.7111, 0.8741], ["Be", 0.0678, 0.6375, 0.8805], ["Be", 0.3223, 0.0009, 0.7695], ["Be", 0.6534, 0.4763, 0.8298], ["O", 0.5258, 0.5186, 0.8952], ["Be", 0.4081, 0.9444, 0.8167], ["O", 0.0554, 0.399, 0.9221], ["O", 0.523, 0.534, 0.678], ["O", 0.9571, 0.229, 0.8745], ["Be", 0.0089, 0.8544, 0.9509], ["Be", 0.4578, 0.46, 0.7086], ["Be", 0.0842, 0.2269, 0.6991], ["Be", 0.982, 0.5362, 0.6984], ["O", 0.6167, 0.7574, 0.8287], ["Be", 0.1646, 0.8304, 0.9212], ["O", 0.9436, 0.4973, 0.9566], ["Be", 0.2446, 0.4293, 0.8378], ["O", 0.3625, 0.5844, 0.8562], ["Be", 0.7748, 0.0542, 0.9409], ["Be", 0.0432, 0.5104, 0.8409], ["Be", 0.369, 0.331, 0.8442], ["O", 0.8597, 0.9655, 0.7317], ["O", 0.0702, 0.1352, 0.7724], ["Be", 0.3424, 0.9825, 0.9486], ["O", 0.7489, 0.2447, 0.7212], ["O", 0.3432, 0.1961, 0.6725], ["O", 0.9977, 0.2491, 0.7243], ["O", 0.4317, 0.1568, 0.7699], ["Be", 0.6598, 0.1571, 0.9016], ["Be", 0.7019, 0.9569, 0.7475], ["O", 0.8822, 0.7024, 0.9612], ["O", 0.6849, 0.9312, 0.9638], ["Be", 0.9804, 0.2524, 0.9409], ["O", 0.2434, 0.5885, 0.957], ["O", 0.5721, 0.131, 0.8719], ["Be", 0.3801, 0.7851, 0.691], ["O", 0.3225, 0.6425, 0.6759], ["O", 0.4965, 0.4376, 0.9567], ["Be", 0.7034, 0.1165, 0.7964], ["O", 0.4402, 0.9257, 0.6731], ["Be", 0.4682, 0.4862, 0.9268], ["O", 0.2514, 0.3386, 0.8668], ["O", 0.1986, 0.4706, 0.7673], ["Be", 0.3673, 0.479, 0.8848], ["O", 0.5793, 0.3946, 0.799], ["Be", 0.9508, 0.2419, 0.8382], ["O", 0.8046, 0.2129, 0.8258], ["O", 0.4596, 0.3291, 0.7202], ["Be", 0.5506, 0.907, 0.9437], ["Be", 0.0884, 0.5534, 0.9363], ["O", 0.4853, 0.2563, 0.9101], ["O", 0.8886, 0.873, 0.8309], ["O", 0.3975, 0.2116, 0.8512], ["O", 0.0748, 0.7621, 0.8107], ["O", 0.6703, 0.333, 0.959], ["O", 0.1254, 0.6759, 0.9136], ["O", 0.1727, 0.865, 0.9584], ["O", 0.1639, 0.0567, 0.8157], ["Be", 0.6609, 0.6833, 0.6877], ["O", 0.7018, 0.2569, 0.7814], ["O", 0.7975, 0.6843, 0.6757], ["Be", 0.1939, 0.4232, 0.9387], ["O", 0.6754, 0.4191, 0.8647], ["Be", 0.7447, 0.8328, 0.8535], ["O", 0.0881, 0.7016, 0.7554], ["O", 0.0999, 0.4143, 0.8271], ["O", 0.3056, 0.945, 0.8446], ["Be", 0.861, 0.7774, 0.8029], ["O", 0.1166, 0.53, 0.7172], ["O", 0.95, 0.3573, 0.7707], ["O", 0.6654, 0.8272, 0.6767], ["O", 0.0158, 0.9899, 0.9635], ["Be", 0.1792, 0.6838, 0.732], ["O", 0.6214, 0.972, 0.7199], ["Be", 0.1095, 0.0227, 0.7802], ["Be", 0.8239, 0.651, 0.7093], ["O", 0.1262, 0.2817, 0.9588], ["O", 0.84, 0.2139, 0.9594], ["O", 0.1889, 0.1287, 0.9192], ["O", 0.3293, 0.8839, 0.7872], ["O", 0.6461, 0.03, 0.9183], ["Be", 0.0329, 0.8109, 0.7503], ["Be", 0.9689, 0.9527, 0.7123], ["O", 0.9609, 0.4749, 0.8734], ["Be", 0.5841, 0.8855, 0.8943], ["O", 0.6997, 0.6767, 0.7259], ["Be", 0.7091, 0.968, 0.6925], ["O", 0.0077, 0.737, 0.8655], ["Be", 0.2069, 0.0752, 0.6839], ["Be", 0.1694, 0.7852, 0.7836], ["Be", 0.7635, 0.3783, 0.6995], ["O", 0.4601, 0.1046, 0.7134], ["Be", 0.7999, 0.2462, 0.7557], ["O", 0.4453, 0.9387, 0.9615], ["Be", 0.0853, 0.0031, 0.9008], ["O", 0.8194, 0.5657, 0.909], ["O", 0.9345, 0.49, 0.8152], ["Be", 0.3338, 0.1371, 0.9198], ["O", 0.0759, 0.0812, 0.6933], ["O", 0.4837, 0.5766, 0.7826], ["Be", 0.791, 0.8121, 0.7486], ["O", 0.5669, 0.0283, 0.8164], ["O", 0.4975, 0.7715, 0.9237], ["O", 0.3014, 0.81, 0.717], ["Be", 0.4384, 0.202, 0.7373], ["O", 0.7889, 0.306, 0.9083]]}, "structure_after_r2scan": {"lattice_angstrom": [[9.567, 5.524, 0.0], [-9.567, 5.524, 0.0], [0.0, 0.0, 44.126]], "sites_fractional": [["Ga", 0.992, 0.4891, 0.6373], ["Ga", 0.1609, 0.8171, 0.6382], ["Ga", 0.0008, 0.9986, 0.6294], ["Ga", 0.1709, 0.3386, 0.6368], ["Ga", 0.3358, 0.6633, 0.634], ["Ga", 0.3402, 0.1699, 0.6328], ["Ga", 0.5046, 0.5022, 0.6374], ["Ga", 0.6656, 0.8305, 0.635], ["Ga", 0.4944, 0.9927, 0.6346], ["Ga", 0.6661, 0.3341, 0.6359], ["Ga", 0.8304, 0.6673, 0.6364], ["Ga", 0.8326, 0.1628, 0.6362], ["N", 0.1634, 0.6555, 0.6212], ["N", 0.3262, 0.9932, 0.6215], ["N", 0.1674, 0.1688, 0.6219], ["N", 0.3367, 0.4969, 0.6211], ["N", 0.5007, 0.8305, 0.6199], ["N", 0.5045, 0.3379, 0.6199], ["N", 0.6661, 0.6667, 0.62], ["N", 0.8336, 0.9979, 0.6207], ["N", 0.6649, 0.1638, 0.6223], ["N", 0.834, 0.5013, 0.622], ["N", 0.0029, 0.832, 0.6218], ["N", 0.9996, 0.3277, 0.6216], ["Ga", 0.166, 0.6649, 0.5773], ["Ga", 0.332, 0.9981, 0.5773], ["Ga", 0.1678, 0.1689, 0.5766], ["Ga", 0.3346, 0.4997, 0.5772], ["Ga", 0.5001, 0.8327, 0.5765], ["Ga", 0.5018, 0.3357, 0.5766], ["Ga", 0.666, 0.6662, 0.5769], ["Ga", 0.8318, 0.9997, 0.5763], ["Ga", 0.6662, 0.1665, 0.5776], ["Ga", 0.8336, 0.5004, 0.5776], ["Ga", 0.0006, 0.8314, 0.5768], ["Ga", 0.0002, 0.3331, 0.5775], ["N", 0.0, 0.5, 0.5625], ["N", 0.1667, 0.8333, 0.5625], ["N", 0.0, 0.0, 0.5625], ["N", 0.1667, 0.3333, 0.5625], ["N", 0.3333, 0.6667, 0.5625], ["N", 0.3333, 0.1667, 0.5625], ["N", 0.5, 0.5, 0.5625], ["N", 0.6667, 0.8333, 0.5625], ["N", 0.5, 0.0, 0.5625], ["N", 0.6667, 0.3333, 0.5625], ["N", 0.8333, 0.6667, 0.5625], ["N", 0.8333, 0.1667, 0.5625], ["Ga", 0.0, 0.5, 0.5181], ["Ga", 0.1667, 0.8333, 0.5181], ["Ga", 0.0, 0.0, 0.5181], ["Ga", 0.1667, 0.3333, 0.5181], ["Ga", 0.3333, 0.6667, 0.5181], ["Ga", 0.3333, 0.1667, 0.5181], ["Ga", 0.5, 0.5, 0.5181], ["Ga", 0.6667, 0.8333, 0.5181], ["Ga", 0.5, 0.0, 0.5181], ["Ga", 0.6667, 0.3333, 0.5181], ["Ga", 0.8333, 0.6667, 0.5181], ["Ga", 0.8333, 0.1667, 0.5181], ["N", 0.1667, 0.6667, 0.5036], ["N", 0.3333, 1.0, 0.5036], ["N", 0.1667, 0.1667, 0.5036], ["N", 0.3333, 0.5, 0.5036], ["N", 0.5, 0.8333, 0.5036], ["N", 0.5, 0.3333, 0.5036], ["N", 0.6667, 0.6667, 0.5036], ["N", 0.8333, 1.0, 0.5036], ["N", 0.6667, 0.1667, 0.5036], ["N", 0.8333, 0.5, 0.5036], ["N", 0.0, 0.8333, 0.5036], ["N", 1.0, 0.3333, 0.5036], ["Ga", 0.1667, 0.6667, 0.4593], ["Ga", 0.3333, 1.0, 0.4593], ["Ga", 0.1667, 0.1667, 0.4593], ["Ga", 0.3333, 0.5, 0.4593], ["Ga", 0.5, 0.8333, 0.4593], ["Ga", 0.5, 0.3333, 0.4593], ["Ga", 0.6667, 0.6667, 0.4593], ["Ga", 0.8333, 1.0, 0.4593], ["Ga", 0.6667, 0.1667, 0.4593], ["Ga", 0.8333, 0.5, 0.4593], ["Ga", 0.0, 0.8333, 0.4593], ["Ga", 1.0, 0.3333, 0.4593], ["N", 0.0, 0.5, 0.4448], ["N", 0.1667, 0.8333, 0.4448], ["N", 0.0, 0.0, 0.4448], ["N", 0.1667, 0.3333, 0.4448], ["N", 0.3333, 0.6667, 0.4448], ["N", 0.3333, 0.1667, 0.4448], ["N", 0.5, 0.5, 0.4448], ["N", 0.6667, 0.8333, 0.4448], ["N", 0.5, 0.0, 0.4448], ["N", 0.6667, 0.3333, 0.4448], ["N", 0.8333, 0.6667, 0.4448], ["N", 0.8333, 0.1667, 0.4448], ["Ga", 0.0, 0.5, 0.4004], ["Ga", 0.1667, 0.8333, 0.4004], ["Ga", 0.0, 0.0, 0.4004], ["Ga", 0.1667, 0.3333, 0.4004], ["Ga", 0.3333, 0.6667, 0.4004], ["Ga", 0.3333, 0.1667, 0.4004], ["Ga", 0.5, 0.5, 0.4004], ["Ga", 0.6667, 0.8333, 0.4004], ["Ga", 0.5, 0.0, 0.4004], ["Ga", 0.6667, 0.3333, 0.4004], ["Ga", 0.8333, 0.6667, 0.4004], ["Ga", 0.8333, 0.1667, 0.4004], ["N", 0.1667, 0.6667, 0.3859], ["N", 0.3333, 1.0, 0.3859], ["N", 0.1667, 0.1667, 0.3859], ["N", 0.3333, 0.5, 0.3859], ["N", 0.5, 0.8333, 0.3859], ["N", 0.5, 0.3333, 0.3859], ["N", 0.6667, 0.6667, 0.3859], ["N", 0.8333, 1.0, 0.3859], ["N", 0.6667, 0.1667, 0.3859], ["N", 0.8333, 0.5, 0.3859], ["N", 0.0, 0.8333, 0.3859], ["N", 1.0, 0.3333, 0.3859], ["H", 0.3333, 1.0, 0.3628], ["H", 0.1667, 0.1667, 0.3628], ["H", 0.3333, 0.5, 0.3628], ["H", 0.5, 0.8333, 0.3628], ["H", 0.6667, 0.6667, 0.3628], ["H", 0.6667, 0.1667, 0.3628], ["H", 0.8333, 0.5, 0.3628], ["H", 0.0, 0.8333, 0.3628], ["H", 1.0, 0.3333, 0.3628], ["Ga", 0.9918, 0.5042, 0.9997], ["Ga", 0.1677, 0.8394, 0.0005], ["Ga", 0.0031, 0.0038, 0.004], ["Ga", 0.1636, 0.33, 0.0012], ["Ga", 0.3222, 0.661, 0.9986], ["Ga", 0.3382, 0.1663, 0.9995], ["Ga", 0.5021, 0.4967, 0.9976], ["Ga", 0.6718, 0.8482, 0.9993], ["Ga", 0.4956, 0.9949, 0.0014], ["Ga", 0.6649, 0.3338, 0.0011], ["Ga", 0.8377, 0.676, 0.0014], ["Ga", 0.8309, 0.1701, 0.0008], ["N", 0.1615, 0.6681, 0.0137], ["N", 0.3329, 0.0009, 0.016], ["N", 0.1744, 0.1713, 0.0153], ["N", 0.3341, 0.4993, 0.0124], ["N", 0.4935, 0.825, 0.0143], ["N", 0.5003, 0.3343, 0.0151], ["N", 0.6656, 0.6728, 0.0119], ["N", 0.8386, 0.009, 0.0163], ["N", 0.6631, 0.1648, 0.0147], ["N", 0.8291, 0.5034, 0.0154], ["N", 0.0033, 0.8372, 0.017], ["N", 0.0004, 0.3404, 0.0143], ["Ga", 0.166, 0.6671, 0.0584], ["Ga", 0.3331, 0.0004, 0.0593], ["Ga", 0.1689, 0.1676, 0.0592], ["Ga", 0.3343, 0.5003, 0.0578], ["Ga", 0.4988, 0.8316, 0.0584], ["Ga", 0.4997, 0.3333, 0.0588], ["Ga", 0.6659, 0.6675, 0.0577], ["Ga", 0.8338, 0.0012, 0.0597], ["Ga", 0.6659, 0.1662, 0.0589], ["Ga", 0.8329, 0.5004, 0.0591], ["Ga", 0.0009, 0.8335, 0.06], ["Ga", 0.0001, 0.3346, 0.0587], ["N", 0.0, 0.5, 0.0734], ["N", 0.1667, 0.8333, 0.0734], ["N", 0.0, 0.0, 0.0734], ["N", 0.1667, 0.3333, 0.0734], ["N", 0.3333, 0.6667, 0.0734], ["N", 0.3333, 0.1667, 0.0734], ["N", 0.5, 0.5, 0.0734], ["N", 0.6667, 0.8333, 0.0734], ["N", 0.5, 0.0, 0.0734], ["N", 0.6667, 0.3333, 0.0734], ["N", 0.8333, 0.6667, 0.0734], ["N", 0.8333, 0.1667, 0.0734], ["Ga", 0.0, 0.5, 0.1177], ["Ga", 0.1667, 0.8333, 0.1177], ["Ga", 0.0, 0.0, 0.1177], ["Ga", 0.1667, 0.3333, 0.1177], ["Ga", 0.3333, 0.6667, 0.1177], ["Ga", 0.3333, 0.1667, 0.1177], ["Ga", 0.5, 0.5, 0.1177], ["Ga", 0.6667, 0.8333, 0.1177], ["Ga", 0.5, 0.0, 0.1177], ["Ga", 0.6667, 0.3333, 0.1177], ["Ga", 0.8333, 0.6667, 0.1177], ["Ga", 0.8333, 0.1667, 0.1177], ["N", 0.1667, 0.6667, 0.1322], ["N", 0.3333, 1.0, 0.1322], ["N", 0.1667, 0.1667, 0.1322], ["N", 0.3333, 0.5, 0.1322], ["N", 0.5, 0.8333, 0.1322], ["N", 0.5, 0.3333, 0.1322], ["N", 0.6667, 0.6667, 0.1322], ["N", 0.8333, 1.0, 0.1322], ["N", 0.6667, 0.1667, 0.1322], ["N", 0.8333, 0.5, 0.1322], ["N", 0.0, 0.8333, 0.1322], ["N", 1.0, 0.3333, 0.1322], ["Ga", 0.1667, 0.6667, 0.1766], ["Ga", 0.3333, 1.0, 0.1766], ["Ga", 0.1667, 0.1667, 0.1766], ["Ga", 0.3333, 0.5, 0.1766], ["Ga", 0.5, 0.8333, 0.1766], ["Ga", 0.5, 0.3333, 0.1766], ["Ga", 0.6667, 0.6667, 0.1766], ["Ga", 0.8333, 1.0, 0.1766], ["Ga", 0.6667, 0.1667, 0.1766], ["Ga", 0.8333, 0.5, 0.1766], ["Ga", 0.0, 0.8333, 0.1766], ["Ga", 1.0, 0.3333, 0.1766], ["N", 0.0, 0.5, 0.1911], ["N", 0.1667, 0.8333, 0.1911], ["N", 0.0, 0.0, 0.1911], ["N", 0.1667, 0.3333, 0.1911], ["N", 0.3333, 0.6667, 0.1911], ["N", 0.3333, 0.1667, 0.1911], ["N", 0.5, 0.5, 0.1911], ["N", 0.6667, 0.8333, 0.1911], ["N", 0.5, 0.0, 0.1911], ["N", 0.6667, 0.3333, 0.1911], ["N", 0.8333, 0.6667, 0.1911], ["N", 0.8333, 0.1667, 0.1911], ["Ga", 0.0, 0.5, 0.2354], ["Ga", 0.1667, 0.8333, 0.2354], ["Ga", 0.0, 0.0, 0.2354], ["Ga", 0.1667, 0.3333, 0.2354], ["Ga", 0.3333, 0.6667, 0.2354], ["Ga", 0.3333, 0.1667, 0.2354], ["Ga", 0.5, 0.5, 0.2354], ["Ga", 0.6667, 0.8333, 0.2354], ["Ga", 0.5, 0.0, 0.2354], ["Ga", 0.6667, 0.3333, 0.2354], ["Ga", 0.8333, 0.6667, 0.2354], ["Ga", 0.8333, 0.1667, 0.2354], ["N", 0.1667, 0.6667, 0.2499], ["N", 0.3333, 1.0, 0.2499], ["N", 0.1667, 0.1667, 0.2499], ["N", 0.3333, 0.5, 0.2499], ["N", 0.5, 0.8333, 0.2499], ["N", 0.5, 0.3333, 0.2499], ["N", 0.6667, 0.6667, 0.2499], ["N", 0.8333, 1.0, 0.2499], ["N", 0.6667, 0.1667, 0.2499], ["N", 0.8333, 0.5, 0.2499], ["N", 0.0, 0.8333, 0.2499], ["N", 1.0, 0.3333, 0.2499], ["H", 0.3333, 1.0, 0.2731], ["H", 0.1667, 0.1667, 0.2731], ["H", 0.3333, 0.5, 0.2731], ["H", 0.5, 0.8333, 0.2731], ["H", 0.6667, 0.6667, 0.2731], ["H", 0.6667, 0.1667, 0.2731], ["H", 0.8333, 0.5, 0.2731], ["H", 0.0, 0.8333, 0.2731], ["H", 1.0, 0.3333, 0.2731], ["Be", 0.4785, 0.4645, 0.803], ["Be", 0.6825, 0.5686, 0.8857], ["O", 0.8129, 0.6494, 0.8197], ["Be", 0.1045, 0.2295, 0.8665], ["Be", 0.3429, 0.7275, 0.8624], ["Be", 0.0804, 0.4265, 0.7432], ["Be", 0.5809, 0.2888, 0.7855], ["Be", 0.3689, 0.9752, 0.6998], ["O", 0.1839, 0.9818, 0.759], ["Be", 0.4996, 0.2754, 0.6917], ["Be", 0.8148, 0.4569, 0.8866], ["Be", 0.945, 0.6413, 0.8105], ["Be", 0.915, 0.7433, 0.8949], ["O", 0.3077, 0.3671, 0.8124], ["O", 0.0309, 0.8694, 0.9148], ["O", 0.5243, 0.5091, 0.8386], ["Be", 0.087, 0.1355, 0.9428], ["O", 0.0768, 0.7087, 0.6752], ["Be", 0.5371, 0.2806, 0.8753], ["O", 0.6488, 0.3404, 0.6771], ["O", 0.7985, 0.1156, 0.7683], ["O", 0.9326, 0.1164, 0.9246], ["Be", 0.6226, 0.1252, 0.7176], ["Be", 0.5953, 0.7499, 0.7949], ["Be", 0.9596, 0.3664, 0.8936], ["O", 0.4332, 0.5691, 0.7298], ["Be", 0.411, 0.9861, 0.8779], ["O", 0.1904, 0.6876, 0.8529], ["Be", 0.807, 0.342, 0.9455], ["Be", 0.5802, 0.6705, 0.7454], ["O", 0.0395, 0.0631, 0.8738], ["O", 0.044, 0.1882, 0.8295], ["Be", 0.8958, 0.0796, 0.8885], ["Be", 0.8877, 0.2688, 0.6992], ["O", 0.9925, 0.837, 0.7163], ["Be", 0.3734, 0.6592, 0.9319], ["Be", 0.9561, 0.1395, 0.7536], ["Be", 0.5289, 0.3118, 0.9452], ["Be", 0.6605, 0.1405, 0.8432], ["Be", 0.8872, 0.7539, 0.8485], ["O", 0.747, 0.9576, 0.8766], ["O", 0.179, 0.3762, 0.679], ["Be", 0.5195, 0.6421, 0.8439], ["O", 0.8662, 0.5511, 0.7126], ["O", 0.3218, 0.9877, 0.9107], ["O", 0.8261, 0.1332, 0.6778], ["Be", 0.0299, 0.0402, 0.8371], ["O", 0.9121, 0.8225, 0.7706], ["Be", 0.8749, 0.5936, 0.9427], ["Be", 0.2226, 0.527, 0.6925], ["Be", 0.1, 0.8323, 0.6947], ["Be", 0.1, 0.4448, 0.7913], ["O", 0.2286, 0.9692, 0.6863], ["O", 0.3877, 0.1567, 0.959], ["Be", 0.3002, 0.0964, 0.837], ["Be", 0.8558, 0.3678, 0.8009], ["O", 0.6614, 0.8266, 0.7643], ["O", 0.9312, 0.4154, 0.6777], ["O", 0.3372, 0.508, 0.9201], ["Be", 0.3632, 0.5385, 0.7611], ["Be", 0.162, 0.2261, 0.8049], ["Be", 0.1573, 0.811, 0.8427], ["O", 0.4542, 0.8706, 0.874], ["O", 0.7817, 0.7308, 0.8745], ["Be", 0.0771, 0.655, 0.8808], ["Be", 0.3327, 0.0204, 0.7699], ["Be", 0.6642, 0.4965, 0.8303], ["O", 0.5357, 0.536, 0.8959], ["Be", 0.4178, 0.9638, 0.8173], ["O", 0.0633, 0.4138, 0.9225], ["O", 0.5345, 0.5492, 0.6779], ["O", 0.9673, 0.2474, 0.8749], ["Be", 0.0155, 0.8679, 0.9511], ["Be", 0.4734, 0.4797, 0.7091], ["Be", 0.097, 0.2483, 0.7001], ["Be", 0.001, 0.5641, 0.6968], ["O", 0.6263, 0.7775, 0.8287], ["Be", 0.1724, 0.8455, 0.9216], ["O", 0.9505, 0.5109, 0.9567], ["Be", 0.2552, 0.4504, 0.8382], ["O", 0.3733, 0.6046, 0.8568], ["Be", 0.7818, 0.0685, 0.9408], ["Be", 0.0523, 0.5291, 0.8411], ["Be", 0.3796, 0.351, 0.8447], ["O", 0.8748, 0.9869, 0.7331], ["O", 0.0856, 0.1599, 0.7728], ["Be", 0.3489, 0.9954, 0.9491], ["O", 0.7671, 0.2703, 0.7211], ["O", 0.3596, 0.2233, 0.6728], ["O", 0.0093, 0.2712, 0.7246], ["O", 0.4434, 0.1762, 0.7706], ["Be", 0.6673, 0.1747, 0.902], ["Be", 0.7193, 0.9791, 0.748], ["O", 0.8885, 0.7155, 0.9613], ["O", 0.6915, 0.9446, 0.9639], ["Be", 0.9874, 0.2661, 0.941], ["O", 0.2502, 0.6011, 0.9573], ["O", 0.5816, 0.1494, 0.8722], ["Be", 0.3903, 0.8011, 0.6911], ["O", 0.3298, 0.6581, 0.6757], ["O", 0.5038, 0.4489, 0.957], ["Be", 0.7139, 0.1374, 0.7966], ["O", 0.4563, 0.9439, 0.6742], ["Be", 0.4759, 0.4989, 0.9272], ["O", 0.2615, 0.3584, 0.8672], ["O", 0.2119, 0.4894, 0.7669], ["Be", 0.3781, 0.4984, 0.8854], ["O", 0.5902, 0.4143, 0.7996], ["Be", 0.9589, 0.259, 0.8388], ["O", 0.8141, 0.2322, 0.8263], ["O", 0.4778, 0.3504, 0.721], ["Be", 0.5575, 0.9208, 0.9438], ["Be", 0.0955, 0.5679, 0.9366], ["O", 0.4932, 0.2711, 0.9105], ["O", 0.8988, 0.894, 0.8309], ["O", 0.408, 0.2319, 0.8516], ["O", 0.0846, 0.7803, 0.811], ["O", 0.6759, 0.3423, 0.9592], ["O", 0.1347, 0.6914, 0.9139], ["O", 0.1788, 0.8777, 0.9588], ["O", 0.1766, 0.0786, 0.816], ["Be", 0.6718, 0.7007, 0.6876], ["O", 0.7142, 0.2782, 0.7814], ["O", 0.8097, 0.7063, 0.6749], ["Be", 0.2015, 0.4381, 0.9392], ["O", 0.6851, 0.4378, 0.8651], ["Be", 0.7545, 0.8539, 0.8534], ["O", 0.1018, 0.723, 0.7556], ["O", 0.1126, 0.437, 0.8269], ["O", 0.3147, 0.9644, 0.8451], ["Be", 0.8704, 0.7969, 0.8032], ["O", 0.1287, 0.5514, 0.7171], ["O", 0.9638, 0.3807, 0.7712], ["O", 0.6709, 0.8422, 0.6769], ["O", 0.0217, 0.0029, 0.9635], ["Be", 0.1951, 0.7042, 0.7329], ["O", 0.6395, 0.9958, 0.7207], ["Be", 0.1296, 0.0512, 0.7805], ["Be", 0.8423, 0.6775, 0.7084], ["O", 0.1325, 0.2945, 0.9589], ["O", 0.8471, 0.2271, 0.9595], ["O", 0.1974, 0.1444, 0.9195], ["O", 0.3384, 0.9034, 0.7878], ["O", 0.653, 0.0463, 0.9185], ["Be", 0.0437, 0.831, 0.7512], ["Be", 0.9862, 0.9777, 0.714], ["O", 0.9708, 0.4924, 0.8738], ["Be", 0.593, 0.9048, 0.8941], ["O", 0.7124, 0.6974, 0.7254], ["Be", 0.7167, 0.9849, 0.6923], ["O", 0.017, 0.7554, 0.8658], ["Be", 0.2285, 0.106, 0.6875], ["Be", 0.1798, 0.8015, 0.7844], ["Be", 0.7792, 0.4019, 0.6992], ["O", 0.4814, 0.1286, 0.7142], ["Be", 0.8147, 0.2692, 0.7561], ["O", 0.4514, 0.9503, 0.9615], ["Be", 0.0949, 0.0196, 0.9008], ["O", 0.8296, 0.5832, 0.9092], ["O", 0.9408, 0.5089, 0.8161], ["Be", 0.3418, 0.1513, 0.9202], ["O", 0.0933, 0.1068, 0.6955], ["O", 0.4945, 0.596, 0.7831], ["Be", 0.8041, 0.831, 0.7488], ["O", 0.5765, 0.0489, 0.8164], ["O", 0.5041, 0.7865, 0.9237], ["O", 0.3205, 0.8282, 0.7183], ["Be", 0.4582, 0.2242, 0.7381], ["O", 0.7972, 0.3225, 0.9085]]}, "definitions": "The barrier for holes is the channel's valence edge less the insulator's, and that for electrons is the insulator's conduction edge less the channel's. By our own rule, the glass's valence edge passes over one filled level for every 20 anions, which in oxides usually puts it 0.2 to 0.7 eV under the highest, and with nitrogen can put it further. Its conduction edge passes over up to as many empty levels that are spread over fewer than ten atoms.", "run_times": ["r²SCAN and HSE06 on the channel's crystal (4 atoms): 11 s on 16 vCPUs (Intel Xeon).", "melt, quench and vibrations of the glass with PET-MAD, 6 runs (152 atoms): 3,662 to 5,825 s each on 4 vCPUs (AMD EPYC).", "r²SCAN relaxation of the glass in the DFT code, 6 runs (152 atoms): 61 to 230 s each on 16 vCPUs (AMD EPYC, Intel Xeon).", "levels of the glass in the DFT code, once with HSE06 and twice with dielectric-dependent PBE0, 6 runs (152 atoms): 126 to 235 s each on 16 vCPUs (AMD EPYC, Intel Xeon).", "melt and quench of the insulator on the channel with PET-MAD, 10 runs (337 atoms): 764 to 3,295 s each on 16 vCPUs (AMD EPYC, Intel Xeon).", "r²SCAN relaxation of the stack in the DFT code, 10 runs (427 atoms): 246 to 513 s each on 16 vCPUs (AMD EPYC, Intel Xeon)."]}